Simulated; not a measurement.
{"formula": "Mn4Te3Se", "space_group": "P-6m2", "property": "Bader charges", "method": {"name": "r²SCAN, with Bader's analysis of the density", "program": "our DFT code", "known_error": "In our tests on over 100 crystals, our DFT code's and VASP's mean charges of an element differed by 0.01 e in the median, and by about 0.3 e at most, in perchlorates, where our DFT code's match a calculation with all the electrons."}, "notes": ["Sites are numbered by element in the order of the structure's list, and are given only where an element's atoms differ by 0.05 e or more.", "A Bader charge is not an oxidation state: in a salt it's usually smaller, and in an alloy it also counts how the atoms share the space.", "Our own script averages the atoms' charges, and gives any maximum of the density on a bond between two like atoms of a non-metal or metalloid to those atoms.", "The values leave out spin–orbit coupling.", "The remaining notes are on the crystal's structure and ground state.", "With spin–orbit coupling a gap in r²SCAN is usually too narrow, so it needn't be nearer the real one than the gap without.", "r²SCAN can choose the wrong magnetic order, or give one to a crystal that really has none."], "caution": "The crystal's structure or ground state is in some doubt; see the notes after the results.", "values": {"mean_charges_e": {"Mn": 1.04, "Te": -1.0, "Se": -1.15}, "charges_of_unlike_sites_e": {"Mn1": 1.0, "Mn2": 1.07}, "mean_basin_volumes_Å3": {"Mn": 13.3, "Te": 34.4, "Se": 29.7}}, "structure": {"cell": {"a": 4.05, "c": 13.105}, "sites": [["Mn", "2g", 0, 0, 0.1281], ["Mn", "2g", 0, 0, 0.3849], ["Te", "1c", "1/3", "2/3", 0], ["Te", "2i", "2/3", "1/3", 0.2563], ["Se", "1d", "1/3", "2/3", 0.5]], "relaxed_in": "r²SCAN", "starting_structure": "a calculated one from the Materials Project"}, "ground_state": {"method": "r²SCAN", "program": "our DFT code", "energy_above_hull_meV_per_atom": 62, "magnetic_order": "antiferromagnetic"}, "notes_on_the_results": {"notes": ["The remaining notes are on the crystal's structure and ground state.", "Without a U, the gap in r²SCAN of a compound with moments on an open d shell can be several times too narrow."]}, "run_times": {"this_property": ["Our DFT code, r²SCAN single point with Bader charges (8 atoms, 243 k-points, spin-polarised): 57 s on 4 vCPUs (AMD EPYC)."]}}